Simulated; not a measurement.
{"formula": "ZrB", "space_group": "R-3m", "property": "phonon-limited electrical resistivity", "method": {"name": "Harmonic phonons and their coupling to the electrons by linear response in r²SCAN, without spin–orbit coupling, and then the Boltzmann equation, whose result our own script scales to the converged plasma energy", "program": "dft", "known_error": "In our tests it gave 0.35 to 1.6 times the measured resistivities of 37 compounds, and typically 0.85 times."}, "notes": ["The mesh of phonons stands for a supercell 11 Å wide. The electrons' smearing of 0.4 eV, with which the phonons were calculated, can hide a weak charge-density wave. For the sums over the Fermi surface, the phonons and their coupling were interpolated onto a much denser mesh.", "The resistivity that is given without an axis is the inverse of the conductivity's mean over directions, the mean free path is a mean too, and the plasma energy a root mean square.", "The wire is a square one along the best of three directions at right angles, whose walls scatter every electron diffusely. Wires in other directions may differ: in our two tests on cubic metals, they gave up to 7% more in NiAl, and about twice as much in ReO₃.", "In our tests on 20 superconductors, λ in r²SCAN was typically 1.5 times the value inferred from experiment."], "structure": {"cell": {"a": 3.192, "c": 18.924}, "sites": [["Zr", "6c", 0, 0, 0.091], ["B", "6c", 0, 0, 0.3336]], "relaxed_in": "r²SCAN", "starting_structure": "a calculated one from the Alexandria database"}, "values": {"resistivity_300K_microohm_cm": 17, "resistivity_by_axis_300K_microohm_cm": {"a": 13, "c": 54}, "resistivity_rise_300K_percent_per_K": 0.41, "resistivity_77K_microohm_cm": 1.8, "resistivity_of_8nm_wire_along_best_of_three_axes_300K_microohm_cm": 26, "current_weighted_mean_free_path_300K_nm": 11, "drude_lifetime_300K_fs": 20, "electronic_thermal_conductivity_by_wiedemann_franz_300K_W_per_m_K": 42, "plasma_energy_eV": 3.8, "plasma_energy_by_axis_eV": {"a": 4.4, "c": 2.0}, "root_mean_square_fermi_speed_1e6_m_per_s": 0.5, "states_of_both_spins_at_fermi_level_per_eV_per_atom": 0.3, "electron_phonon_coupling_lambda": 0.21, "transport_electron_phonon_coupling": 0.24, "phonon_energy_below_which_half_of_the_transport_coupling_lies_meV": 24, "phonon_energy_below_which_half_of_the_resistivity_at_77K_lies_meV": 23}, "measured": ["Measured on ZrB (fcc, Fm-3m): resistivity 30 μΩ cm."], "ground_state": {"method": "r²SCAN", "program": "dft", "energy_above_hull_meV_per_atom": 35, "magnetic_order": "none"}, "notes_on_the_results": {"notes": ["In μΩ cm, the resistivity is 1207 times the transport coupling, λ_tr, over the square of the plasma energy in eV, times 0.88 for how fully 300 K excites the phonons, and times 0.95 for the rest: the current favours the states that scatter least, and the bands change within kT of the Fermi level. The rise with temperature and the value at 77 K are by Ziman's formula, which at 77 K lay 10 to 80% above the full Boltzmann equation in our tests.", "The mean free path isn't scaled to the converged plasma energy, and its convergence with the mesh for the Fermi surface wasn't checked. With an eighth of the points on the mesh for the Fermi surface, the resistivity comes out within 1%, and changes by up to 2% along single directions, and the wire's differs by under 1%. The full mesh's density of states is within 3% of the converged one. The phonons' own mesh wasn't refined. The phonons were calculated directly at none of the wavevectors that would double the primitive cell, so an instability there could be missed."]}, "run_times": {"this_property": ["r²SCAN single point (4 atoms, 196 k-points): 4 s on 4 vCPUs (AMD EPYC).", "r²SCAN relaxation (4 atoms, 722 k-points, 4 steps): 8 s on 4 vCPUs (AMD EPYC).", "r²SCAN relaxation (4 atoms, 4,624 k-points, 4 steps): 8 s on 16 vCPUs (AMD EPYC).", "r²SCAN DFPT electron–phonon coupling with its ground state, Boltzmann resistivity and Eliashberg equations (4 atoms, 675 k-points, 25-point q-mesh, 12,800-point fine k- and q-mesh): 15 min on 16 vCPUs (AMD EPYC).", "Together these used 4.1 vCPU-hours."]}}